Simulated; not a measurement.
{"reaction": "Rh(thd)(cod) → Rh(cod) + thd", "what": "Loss of thd from (1,5-cyclooctadiene)(2,2,6,6-tetramethyl-3,5-heptanedionato)rhodium as a radical, in the gas", "ligands": {"thd": "2,2,6,6-tetramethyl-3,5-heptanedionato", "cod": "1,5-cyclooctadiene"}, "about": "Each species is calculated as one uncharged molecule in vacuum, in its lowest form found, whatever its form in a real solid, liquid or vapour. Molecules are chosen to fill series, and some have never been made.", "series": ["Loss of X from Rh(cod)X as a radical, in the gas"], "method": {"program": "The DFT code, in Gaussian basis sets, with all electrons and scalar relativity (X2C).", "structures": "Shapes, conformers and spins were searched with the learned potential OrbMol-v2. The lowest few of each spin were then relaxed in PBE0-D3(BJ), which also gave the harmonic vibrations. That used x2c-TZVPPall on C and H, and the energies' basis on other atoms.", "energies": "Single points on those structures, each with a search for lower electronic states, in x2c-TZVPPall (quadruple zeta from K on) with added diffuse functions, and with no counterpoise correction. Open shells are unrestricted, and so is a singlet where that lowers it. Each species has the spin that is lowest in ωB97M-V, which is the main method. ωB97M(2) is a double hybrid. Its second-order term can fail badly for a partly filled d shell, above all in the first row.", "thermal_terms": "An ideal gas at 1 bar, of rigid rotors with PBE0-D3(BJ)'s unscaled harmonic vibrations. The entropy of modes under about 100 cm⁻¹ is damped by Grimme's formula. Only one conformer counts, so entropies and free energies of floppy molecules are rough. All the methods share these terms, and the spin–orbit shift.", "charges_and_bond_orders": "Intrinsic charges and spin populations come from the DFT code's own form of intrinsic atomic orbitals, and bond orders are Wiberg–Mayer indices in similar orbitals.", "spin_orbit_coupling": "Its shift is that of self-consistent two-component PBE0, in a triple-zeta basis with spin–orbit core potentials on heavy atoms. A light degenerate radical has its first-order lowering instead, and a free F, Cl or Br atom has its hydride's shift plus that lowering (an atom's from the DFT code's built-in PBE atom)."}, "check_against_measurements": "This reaction counts as unchecked, as the check had too few cases like it. On 30 measured transition metals' bond enthalpies (nearly all to F, Cl or methyl, and none of them to Zr or Hf), ωB97M-V is off by a mean of 18 kJ/mol (4.8%), and passes the marks that were set beforehand.", "check_of_the_search": "Of 139 random reactions that were searched again, with 2.5 times the effort and other random starts, 0 of 263 species and 2 of 32 saddles came out over 4 kJ/mol lower. The largest fall in a barrier was 41 kJ/mol (13%). The reaction enthalpies moved by a mean of 0.1 kJ/mol (0.04%). That leaves out 1 whose repeat hadn't ended.", "products_less_reactants": {"enthalpy_at_298_K_kJ_per_mol": {"ωB97M-V": 429.0, "PBE0-D3(BJ)": 421.3, "r²SCAN-D4": 438.5, "ωB97M(2)": 459.5}, "agreement": "The 4 values agree on its sign. They span 38 kJ/mol, or 9% of ωB97M-V's.", "its_parts_kJ_per_mol": {"ωB97M-V electronic energy": 445.6, "spin–orbit shift": -0.2, "PBE0-D3(BJ) zero-point energy": -19.4, "heating to 298 K": 3.0}, "PBE0-D3(BJ)_entropy_at_298_K_J_per_mol_K": 244, "ωB97M-V_Gibbs_energy_at_1_bar_kJ_per_mol": {"298 K": 356, "500 K": 305, "700 K": 254}, "D3(BJ)_dispersion's_part_of_PBE0's_value_kJ_per_mol": 22.8}, "the_broken_bond_in_PBE0-D3(BJ)": {"ligand": "thd", "binds": "by 2 of its 2 possible donor atoms", "distances_Å": {"Rh–O": [2.032, 2.032]}, "sum_of_those_bonds'_orders": 0.69, "ligand's_intrinsic_charge_e": -0.52, "ligand's_Bader_charge_e": -0.63, "electronic_energy_to_part_the_unrelaxed_fragments_kJ_per_mol": 492, "their_relaxation_afterwards_kJ_per_mol": {"the rest": -7, "the ligand": -48}}, "ceilings_on_the_rate": {"method": "A rough ceiling, as no path was searched: the equilibrium constant, times the rate at which the two products would rejoin if every collision of hard spheres 5 Å across did so, and at most kT/h. A barrier to rejoining, a change of spin or the need to line up makes the real rate lower, perhaps by powers of ten. It's the forward rate alone, in the high-pressure limit, so a small molecule at a reactor's pressure can be far slower, and a surface far faster. The rates aren't checked against measurements, and an error of 10 kJ/mol changes one 8-fold at 300 °C. The methods share their entropies, whose error can be tenfold too, and isn't in the spread.", "200 °C": {"log10_of_the_rate_per_s": {"ωB97M-V": -24.8, "PBE0-D3(BJ)": -24.0, "r²SCAN-D4": -25.9, "ωB97M(2)": -28.2}, "spread_across_methods_in_powers_of_ten": 4.2, "in_ωB97M-V": {"set_by": "the products' parting", "ΔH_kJ_per_mol": 429, "log10_of_the_prefactor_of_exp(−ΔH/RT)_per_s": 22.5}}, "300 °C": {"log10_of_the_rate_per_s": {"ωB97M-V": -16.5, "PBE0-D3(BJ)": -15.8, "r²SCAN-D4": -17.4, "ωB97M(2)": -19.3}, "spread_across_methods_in_powers_of_ten": 3.5, "in_ωB97M-V": {"set_by": "the products' parting", "ΔH_kJ_per_mol": 428, "log10_of_the_prefactor_of_exp(−ΔH/RT)_per_s": 22.5}}, "400 °C": {"log10_of_the_rate_per_s": {"ωB97M-V": -10.7, "PBE0-D3(BJ)": -10.1, "r²SCAN-D4": -11.4, "ωB97M(2)": -13.1}, "spread_across_methods_in_powers_of_ten": 3.0, "in_ωB97M-V": {"set_by": "the products' parting", "ΔH_kJ_per_mol": 427, "log10_of_the_prefactor_of_exp(−ΔH/RT)_per_s": 22.5}}}, "species": [{"species": "Rh(thd)(cod)", "name": "(1,5-cyclooctadiene)(2,2,6,6-tetramethyl-3,5-heptanedionato)rhodium", "formula": "C19H31O2Rh", "spin": "singlet", "spins_tried": ["singlet", "triplet"], "starts_relaxed": {"by the learned potential": 58, "by DFT, until clearly higher": 4}, "in_PBE0-D3(BJ)": {"bonds_to_the_centre": [{"ligand": "thd", "count": 1, "binds": "by 2 of its 2 possible donor atoms", "distances_Å": {"Rh–O": [2.032, 2.032]}, "sum_of_those_bonds'_orders": 0.69, "ligand's_intrinsic_charge_e": -0.52}, {"ligand": "cod", "count": 1, "binds": "by 4 of its 4 possible donor atoms", "distances_Å": {"Rh–C": [2.087, 2.088, 2.102, 2.103]}, "sum_of_those_bonds'_orders": 2.06, "ligand's_intrinsic_charge_e": -0.15}], "angles_degrees": {"O–Rh–O": [90], "O–Rh–cod": [135]}, "centre's_charge_e": {"intrinsic": 0.67, "Bader": 0.7}, "dipole_moment_D": 0.44, "highest_filled_level_eV": -5.79, "orbital_gap_eV": 4.8, "zero_point_energy_kJ_per_mol": 1225.0, "entropy_at_298_K_J_per_mol_K": 659, "strongest_harmonic_infrared_bands_[cm⁻¹,km/mol]": [[1468, 149], [1568, 452], [1629, 560], [3047, 160], [3122, 197]], "atoms_Å": "Rh 0.000 0.000 0.000; C 4.074 -2.594 2.670; C 2.736 -1.876 2.778; C 1.700 -2.831 3.379; C 2.892 -0.655 3.688; C 2.181 -1.388 1.438; O 1.080 -0.771 1.539; C 2.871 -1.636 0.248; C 2.466 -1.263 -1.037; C 3.330 -1.594 -2.255; C 3.692 -0.269 -2.933; C 2.482 -2.439 -3.209; C 4.609 -2.349 -1.920; O 1.399 -0.646 -1.325; H 4.397 -2.903 3.666; H 4.006 -3.492 2.052; H 4.850 -1.947 2.257; H 0.735 -2.336 3.483; H 2.031 -3.165 4.365; H 1.569 -3.713 2.748; H 3.231 -0.971 4.678; H 1.944 -0.130 3.795; H 3.629 0.043 3.284; H 3.803 -2.166 0.328; H 4.266 -0.462 -3.842; H 2.793 0.286 -3.199; H 4.300 0.355 -2.274; H 2.212 -3.393 -2.750; H 3.047 -2.649 -4.120; H 1.566 -1.915 -3.477; H 5.163 -2.544 -2.841; H 4.402 -3.312 -1.450; H 5.261 -1.773 -1.259; C -1.687 2.441 0.618; C -1.046 2.672 -0.754; C -0.640 1.386 -1.424; C -1.431 0.236 -1.521; C -2.853 0.146 -1.009; C -2.907 -0.419 0.413; C -1.690 -0.057 1.223; C -1.117 1.216 1.302; H -1.522 3.316 1.248; H -2.770 2.338 0.526; H -0.143 3.273 -0.628; H -1.713 3.254 -1.402; H 0.178 1.478 -2.134; H -1.159 -0.480 -2.292; H -3.321 1.131 -1.051; H -3.437 -0.491 -1.676; H -2.952 -1.510 0.362; H -3.824 -0.100 0.925; H -1.450 -0.752 2.024; H -0.469 1.408 2.152"}}, {"species": "Rh(cod)", "name": "(1,5-cyclooctadiene)rhodium", "formula": "C8H12Rh", "spin": "doublet", "⟨S²⟩_in_ωB97M-V": 0.755, "spins_tried": ["doublet", "quartet"], "starts_relaxed": {"by the learned potential": 46, "by DFT, until clearly higher": 3}, "in_PBE0-D3(BJ)": {"bonds_to_the_centre": [{"ligand": "cod", "count": 1, "binds": "by 4 of its 4 possible donor atoms", "distances_Å": {"Rh–C": [2.103, 2.104, 2.114, 2.114]}, "sum_of_those_bonds'_orders": 2.13, "ligand's_intrinsic_charge_e": -0.33}], "centre's_charge_e": {"intrinsic": 0.33, "Bader": 0.21}, "centre's_intrinsic_spin_population": 0.81, "dipole_moment_D": 0.4, "highest_filled_level_eV": -4.47, "orbital_gap_eV": 3.42, "zero_point_energy_kJ_per_mol": 474.7, "entropy_at_298_K_J_per_mol_K": 380, "strongest_harmonic_infrared_bands_[cm⁻¹,km/mol]": [[3010, 93], [3062, 80], [3096, 35], [3113, 35], [3131, 55]], "atoms_Å": "Rh 0.000 0.000 0.000; C 2.752 0.582 0.831; C 1.909 1.163 1.984; C 0.442 0.798 1.907; C -0.519 1.597 1.267; C -0.225 2.876 0.525; C 0.980 2.790 -0.433; C 1.177 1.416 -1.039; C 2.004 0.435 -0.469; H 3.103 -0.412 1.118; H 3.654 1.194 0.697; H 2.321 0.809 2.931; H 2.005 2.251 2.006; H 0.081 0.111 2.671; H -1.553 1.482 1.590; H -0.075 3.708 1.225; H -1.118 3.128 -0.052; H 1.893 3.085 0.087; H 0.843 3.522 -1.232; H 0.975 1.332 -2.105; H 2.393 -0.333 -1.137"}}, {"species": "thd", "name": "the neutral radical of the 2,2,6,6-tetramethyl-3,5-heptanedionato ligand", "formula": "C11H19O2", "smiles": "CC(C)(C)C(=O)C=C([O])C(C)(C)C", "spin": "doublet", "⟨S²⟩_in_ωB97M-V": 0.768}], "run_times": ["search over shapes, conformers and spins, with the learned potential OrbMol-v2, 3 runs (21 to 53 atoms): 115 to 1,037 s each on 4 vCPUs (AMD EPYC).", "PBE0-D3(BJ) relaxations and vibrations, in the DFT code (53 atoms): 1,177 s on 32 vCPUs (AMD EPYC).", "single points in four functionals, with PBE0's charges and bond orders, in the DFT code (53 atoms): 732 s on 32 vCPUs (AMD EPYC).", "PBE0-D3(BJ) relaxations and vibrations, in the DFT code (21 atoms): 564 s on 8 vCPUs (AMD EPYC).", "single points in four functionals, with PBE0's charges and bond orders, in the DFT code (21 atoms): 343 s on 8 vCPUs (AMD EPYC).", "PBE0-D3(BJ) relaxations and vibrations, in the DFT code (32 atoms): 229 s on 16 vCPUs (AMD EPYC).", "single points in four functionals, with PBE0's charges and bond orders, in the DFT code (32 atoms): 104 s on 16 vCPUs (AMD EPYC).", "PBE0 single points without and with spin–orbit coupling, in the DFT code (53 atoms): 83 s on 16 vCPUs (AMD EPYC).", "PBE0 single points without and with spin–orbit coupling, in the DFT code, 2 runs (21 to 32 atoms): 114 to 446 s each on 8 vCPUs (AMD EPYC).", "PBE0-D3(BJ) single points of the two unrelaxed fragments, in the DFT code (32 atoms): 35 s on 16 vCPUs (AMD EPYC)."]}